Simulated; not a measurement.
{"formula": "Lu2FeGa8", "space_group": "P4/mmm", "property": "Bader charges", "method": {"name": "r²SCAN, with Bader's analysis of the density", "program": "our DFT code", "known_error": "In our tests on over 100 crystals, our DFT code's and VASP's mean charges of an element differed by 0.01 e in the median, and by about 0.3 e at most, in perchlorates, where our DFT code's match a calculation with all the electrons."}, "notes": ["Sites are numbered by element in the order of the structure's list, and are given only where an element's atoms differ by 0.05 e or more.", "A Bader charge is not an oxidation state: in a salt it's usually smaller, and in an alloy it also counts how the atoms share the space.", "Our own script averages the atoms' charges, and gives any maximum of the density on a bond between two like atoms of a non-metal or metalloid to those atoms.", "Electrons between the atoms, as in an electride, count as an atom's unless the density has a maximum there.", "The remaining notes are on the crystal's structure and ground state.", "r²SCAN puts the magnetic metals Cr, Fe and Co too low in energy beside many of their compounds, so one that has been made can seem unstable, most of all where that element is among its competing phases.", "r²SCAN can give a metal moments that are too large, or that the real one lacks, and can choose the wrong order."], "structure": {"cell": {"a": 4.161, "c": 10.928}, "sites": [["Lu", "2g", 0, 0, 0.3088], ["Fe", "1a", 0, 0, 0], ["Ga", "2e", 0, 0.5, 0.5], ["Ga", "2h", 0.5, 0.5, 0.307], ["Ga", "4i", 0, 0.5, 0.1196]], "relaxed_in": "r²SCAN", "starting_structure": "a calculated one from the Materials Project"}, "values": {"mean_charges_e": {"Lu": 1.43, "Fe": -0.25, "Ga": -0.33}, "charges_of_unlike_sites_e": {"Ga1": -0.47, "Ga2": -0.51, "Ga3": -0.17}, "mean_basin_volumes_Å3": {"Lu": 14.4, "Fe": 13.4, "Ga": 18.4}}, "ground_state": {"method": "r²SCAN", "program": "our DFT code", "energy_above_hull_meV_per_atom": 4, "magnetic_order": "antiferromagnetic"}, "run_times": {"this_property": ["Our DFT code, r²SCAN single point with Bader charges (22 atoms, 243 k-points, spin-polarised): 79 s on 16 vCPUs (AMD EPYC)."]}}